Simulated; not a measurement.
{"formula": "AgSb2TeS3", "space_group": "R-3m", "property": "phonon spectrum", "method": {"name": "harmonic phonons by finite displacements in r²SCAN+rVV10", "program": "Our DFT code for the forces and phonopy 4.13 for the interpolation, with our own scripts for the force constants and sums", "known_error": "In our tests of r²SCAN, 11 of 136 crystals with a measured structure had an imaginary mode, and in 7 crystals whose lowest mode was at 20i to 73i cm⁻¹, VASP's lay within 9 cm⁻¹ of it."}, "notes": ["The force constants are from frozen waves at 4 distinct wavevectors, on a superlattice that is at least 15 Å across. The softest waves were calculated again with more k-points.", "The electrons are smeared by 0.15 eV, which weakens any anomaly that comes from the Fermi surface.", "The zone's boundary is listed only where a wave doubles the cell.", "In a metal an imaginary mode can depend on the functional: in our test on a compound without moments, one of about 70i cm⁻¹ in r²SCAN was a real 75 in PBEsol.", "The k-points can move a metal's low modes far: in our tests a denser mesh raised one by half in one metal, and made a large imaginary one real in another.", "The dispersion's lines are in the reciprocal axes of the conventional cell, and run from Γ up to the wave that doubles the primitive cell. A point with * is interpolated, which is least sure for the lowest branches, and can make a real mode imaginary.", "A negative frequency is an imaginary one.", "Wavevectors q are in the reciprocal axes of the conventional cell.", "The values leave out spin–orbit coupling."], "caution": "Some of these results are doubtful; see the notes after them.", "values": {"has_imaginary_modes": true, "most_imaginary_frequency_cm-1": -33, "most_imaginary_at": "q = (1/2, 0, 1/2)", "highest_frequency_cm-1": 306, "optical_frequencies_at_gamma_cm-1": [-28, -28, 20, 37, 37, 37, 52, 58, 58, 77, 81, 81, 82, 82, 83, 83, 88, 106, 106, 119, 130, 141, 141, 154, 154, 176, 179, 179, 188, 205, 216, 216, 221, 271, 284, 284, 291, 291, 306], "frequencies_at_zone_boundary_cm-1": {"q = (1/2, 0, 1/2)": [-33, -30, 28, 29, 32, 36, 40, 45, 46, 50, 64, 67, 72, 73, 76, 78, 89, 99, 101, 108, 113, 116, 129, 133, 134, 134, 137, 159, 167, 172, 175, 187, 188, 211, 218, 218, 273, 275, 282, 289, 298, 301], "q = (0, 1/2, 1)": [11, 24, 27, 34, 41, 44, 46, 50, 54, 63, 64, 67, 70, 86, 95, 99, 100, 100, 102, 102, 111, 112, 130, 130, 130, 139, 145, 159, 163, 166, 168, 184, 189, 199, 215, 223, 277, 279, 284, 286, 289, 299], "q = (0, 0, 3/2)": [21, 21, 33, 35, 40, 40, 50, 54, 54, 57, 57, 76, 81, 81, 99, 99, 101, 101, 102, 104, 106, 125, 125, 130, 130, 136, 143, 143, 175, 185, 185, 186, 186, 188, 207, 251, 280, 280, 287, 287, 292, 294]}, "dispersion_cm-1": {"(ζ, 0, 0)": {"ζ = 0": [-28, -28, 0, 0, 0, 20, 37, 37, 37, 52, 58, 58, 77, 81, 81, 82, 82, 83, 83, 88, 106, 106, 119, 130, 141, 141, 154, 154, 176, 179, 179, 188, 205, 216, 216, 221, 271, 284, 284, 291, 291, 306], "ζ = 3/4*": [14, 20, 26, 28, 40, 46, 47, 51, 55, 62, 62, 65, 73, 79, 82, 85, 92, 100, 101, 110, 111, 121, 124, 127, 139, 139, 140, 153, 167, 175, 179, 186, 188, 205, 207, 235, 277, 279, 283, 289, 292, 301], "ζ = 3/2": [11, 24, 27, 34, 41, 44, 46, 50, 54, 63, 64, 67, 70, 86, 95, 99, 100, 100, 102, 102, 111, 112, 130, 130, 130, 139, 145, 159, 163, 166, 168, 184, 189, 199, 215, 223, 277, 279, 284, 286, 289, 299]}, "(ζ, ζ, 0)": {"ζ = 0": [-28, -28, 0, 0, 0, 20, 37, 37, 37, 52, 58, 58, 77, 81, 81, 82, 82, 83, 83, 88, 106, 106, 119, 130, 141, 141, 154, 154, 176, 179, 179, 188, 205, 216, 216, 221, 271, 284, 284, 291, 291, 306], "ζ = 1/3*": [-2, 21, 30, 30, 36, 44, 45, 50, 50, 53, 62, 66, 69, 77, 88, 90, 98, 99, 100, 101, 110, 116, 126, 129, 140, 142, 153, 155, 160, 162, 169, 185, 187, 205, 215, 220, 274, 279, 281, 287, 296, 299], "ζ = 1/2": [11, 24, 27, 34, 41, 44, 46, 50, 54, 63, 64, 67, 70, 86, 95, 99, 100, 100, 102, 102, 111, 112, 130, 130, 130, 139, 145, 159, 163, 166, 168, 184, 189, 199, 215, 223, 277, 279, 284, 286, 289, 299]}, "(0, 0, ζ)": {"ζ = 0": [-28, -28, 0, 0, 0, 20, 37, 37, 37, 52, 58, 58, 77, 81, 81, 82, 82, 83, 83, 88, 106, 106, 119, 130, 141, 141, 154, 154, 176, 179, 179, 188, 205, 216, 216, 221, 271, 284, 284, 291, 291, 306], "ζ = 3/4*": [10, 10, 21, 34, 34, 40, 51, 55, 56, 56, 57, 57, 71, 71, 84, 85, 85, 95, 95, 111, 111, 113, 113, 136, 142, 142, 144, 144, 171, 181, 181, 182, 205, 205, 206, 238, 278, 281, 281, 290, 290, 304], "ζ = 3/2": [21, 21, 33, 35, 40, 40, 50, 54, 54, 57, 57, 76, 81, 81, 99, 99, 101, 101, 102, 104, 106, 125, 125, 130, 130, 136, 143, 143, 175, 185, 185, 186, 186, 188, 207, 251, 280, 280, 287, 287, 292, 294]}}, "density_of_states": {"bin_width_cm-1": 20, "percent_of_modes": [3, 9, 11, 9, 10, 9, 8, 6, 7, 5, 5, 2, 0, 4, 9, 1], "percent_imaginary": 1.6}, "mean_frequency_cm-1": null, "zero_point_energy_meV_per_atom": null, "vibrational_entropy_J_per_K_mol_atoms": null, "isochoric_heat_capacity_J_per_K_mol_atoms": null}, "structure": {"cell": {"a": 7.933, "c": 19.776}, "sites": [["Ag", "6c", 0, 0, 0.4146], ["Sb", "3a", 0, 0, 0], ["Sb", "9d", 0.5, 0, 0.5], ["Te", "6c", 0, 0, 0.2649], ["S", "18h", 0.155, 0.845, 0.0891]], "relaxed_in": "r²SCAN+rVV10", "starting_structure": "a calculated one from the Alexandria database"}, "ground_state": {"method": "r²SCAN+rVV10", "program": "our DFT code", "energy_above_hull_meV_per_atom": 86, "magnetic_order": "none"}, "notes_on_the_results": {"notes": ["There are imaginary modes at 2 of the 4 wavevectors that were calculated. The lowest calculated mode is 33i cm⁻¹ at q = (1/2, 0, 1/2). It has 47% of its kinetic energy on Sb, 26% on Ag, 16% on S and 12% on Te. Sb moves furthest. So the crystal, as calculated, would distort at 0 K, unless zero-point motion prevents it. Heat can make such a structure stable, which harmonic phonons can't show.", "The sums over the modes don't count as values, since they need every mode to be real. With every imaginary mode, which is 1.6% of all, taken as a real one of the same size, the sums over the zone give a mean frequency of 131 cm⁻¹, a zero-point energy of 24.4 meV per atom, and at 298 K an entropy of 43.3 and a heat capacity of 23.8 J/(K·mol of atoms). The lowest gap in the spectrum runs from 251 to 271 cm⁻¹."]}, "run_times": {"this_property": ["Our DFT code, r²SCAN+rVV10 single point (14 atoms, 128 k-points): 13 s on 4 vCPUs (Intel Xeon).", "Our DFT code, r²SCAN+rVV10 single point, 97 runs: from 13 s (14 atoms, 128 k-points) to 5.4 min (28 atoms, 200 k-points) on 16 vCPUs, summing to 2.8 h.", "phonopy, phonon spectrum and thermal properties from given force constants (14 atoms): 2 s on 4 vCPUs (AMD EPYC).", "phonopy, phonon density of states from given force constants (14 atoms): 1 s on 4 vCPUs (AMD EPYC).", "phonopy, phonon dispersion from given force constants (14 atoms): 1 s on 4 vCPUs (AMD EPYC).", "Together these used 44 vCPU-hours."]}}